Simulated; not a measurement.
{"formula": "Bi2MnPdO6", "space_group": "R3", "property": "magnetic ordering temperature, exchange couplings and magnons", "method": {"name": "r²SCAN linear response, with a classical Monte Carlo", "program": "The DFT code and UppASD 6.0.2"}, "notes": ["The spins are turned slightly, with all the electrons free to relax, and the energy is mapped on E = −Σ J e·e over pairs of unit vectors, so a positive J favours parallel spins.", "The magnons are from linear spin-wave theory without anisotropy.", "The response leaves out the U with which the crystal was relaxed.", "The Curie–Weiss temperature is much rougher than an ordering temperature, and can have the wrong sign where couplings compete.", "A coupling's neighbours are the number of such pairs that an atom of its first site has, on average.", "With the same couplings, quantum spins S would have mean-field and Curie–Weiss temperatures (S + 1)/S times as large as these classical ones.", "The values leave out spin–orbit coupling.", "The remaining notes are on the crystal's structure and ground state.", "In our tests on oxides, the gap in r²SCAN with a U missed measured ones by 0.5 eV on average, and was about as often too wide as too narrow.", "r²SCAN+U can choose the wrong magnetic order, or give one to a crystal that really has none."], "caution": "Some of these results are doubtful; see the notes after them.", "structure": {"cell": {"a": 5.662, "c": 13.944}, "sites": [["Bi", "3a", 0, 0, 0], ["Bi", "3a", 0, 0, 0.496], ["Mn", "3a", 0, 0, 0.2206], ["Pd", "3a", 0, 0, 0.7131], ["O", "9b", 0.0994, 0.3532, 0.7863], ["O", "9b", 0.1031, 0.7436, 0.2876]], "relaxed_in": "r²SCAN+U (U = 1.7 eV on Mn)", "starting_structure": "a calculated one from the Alexandria database"}, "values": {"neel_temperature_K": 153, "mean_field_temperature_K": 202, "curie_weiss_temperature_K": -168, "model_keeps_the_order": true, "magnon_bandwidth_meV": 24, "fastest_magnon_speed_km_per_s": 15, "mean_spins_with_what_they_induce_μB": {"Mn": 4.91}, "chief_couplings": [{"pair": "Mn–Mn", "distance_Å": 5.66, "neighbours": 2, "spins": "parallel", "J_meV": -0.6}, {"pair": "Mn–Mn", "distance_Å": 5.66, "neighbours": 4, "spins": "opposed", "J_meV": 0.0}, {"pair": "Mn–Mn", "distance_Å": 5.68, "neighbours": 6, "spins": "33% opposed", "J_meV": {"from": 1.4, "to": 1.9}}, {"pair": "Mn–Mn", "distance_Å": 8.02, "neighbours": 6, "spins": "opposed", "J_meV": -8.6}, {"pair": "Mn–Mn", "distance_Å": 9.81, "neighbours": 18, "spins": "44% opposed", "J_meV": {"from": -0.2, "to": -0.06}}]}, "ground_state": {"method": "r²SCAN+U", "program": "dft", "energy_above_hull_meV_per_atom": 108, "magnetic_order": "antiferromagnetic"}, "notes_on_the_results": {"notes": ["In this calculation it is an insulator.", "All of one atom's couplings add up to: Mn +50.2 meV. In such a sum each counts as positive where it favours this order. The model fades them out between 7 and 14 Å, and each sum is of the faded ones, though the chief couplings are given whole. Pairs that the crystal's symmetry relates have different couplings in this order, which no Heisenberg model on a rigid lattice would give. The couplings are therefore averaged, and then add up to: Mn +52.1 meV. In the model, parallel spins lie 48 meV per spin above this order, with the structure held.", "In the model this order is stable against every small turn, so no spiral, canting or other order lies lower. That is for the averaged couplings. With those that were calculated, a small turn lowers this order's energy.", "The response is on a k-mesh of 108 points, with a smearing of 0.05 eV.", "For Cr, Mn, Fe and Ni, r²SCAN's couplings are usually too strong (judging by Alaei et al., arXiv:2504.15764). Classical spins order too low, which partly hides that in the temperature."]}, "run_times": {"this_property": ["r²SCAN single point (20 atoms, 75 k-points, spin-polarised, light settings): 13 s on 16 vCPUs (AMD EPYC).", "r²SCAN single point with exchange couplings (20 atoms, 108 k-points, spin-polarised): 8.1 min on 16 vCPUs (Intel Xeon).", "UppASD, classical Heisenberg Monte Carlo temperature scan with the model's ground state and spin waves (2 spins and 86 couplings per cell, supercells of some thousands of spins): 89 s on 2 vCPUs (AMD EPYC).", "Together these used 2.3 vCPU-hours."]}}